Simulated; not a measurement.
{"formula": "Na2LiVBr6", "space_group": "R3", "property": "orbital make-up of the electronic states", "method": {"name": "r²SCAN+U+rVV10 (U = 1 eV on V), with Löwdin's projections of the states", "program": "our DFT code", "known_error": "In our tests on eleven compounds of Cr to Ni, VASP's U, which acts on other orbitals than our DFT code's, gave the d states 1 to 9 points more of the valence edge, in one made the lowest empty state another band's, and moved the d states' centre up by up to 0.4 eV and the anion's p down by up to 0.6 in the five where those were compared, while another choice of orbitals often changes a share by 10 to 60% of itself."}, "notes": ["Our DFT code projects the states on free atoms' orbitals, made orthogonal by Löwdin's method, and our own script averages over energy, so counts and shares are approximate.", "A shell's centre is the mean energy of the middle 80% of its filled states, over all its element's atoms, and its marks are the means around their 10% and 90% points. Its count includes its share of the bonds, so a formally empty shell has one too.", "Energies are from the valence-band top, and states are counted down to −17 eV. A shell may have gaps between its marks, so its centre is a mean and needn't be a level. Weight in a distant band can pull a mark far out, and the centre too.", "The U lowers the filled states of the shell that it acts on and raises the empty ones, so these figures depend on its size.", "The shares of the highest filled and the lowest empty state are means over any states that are degenerate with them. Those within 0.3 eV can differ, since a flatter band nearby can outweigh that state.", "The rest of the states lies in shells that aren't named, such as most elements' outer s, or in no orbital, as between the atoms. Most metals' empty p shells aren't projected on, so their neighbours' counts and shares take in part of that weight.", "These states are calculated without spin–orbit coupling, which would split Br 4p.", "The remaining notes are on the crystal's structure and ground state.", "In our tests on five chlorides and bromides, the gap in r²SCAN with a U was up to 1.5 eV too narrow.", "r²SCAN+U+rVV10 can choose the wrong magnetic order, or give one to a crystal that really has none."], "caution": "The crystal's structure or ground state is in some doubt; see the notes after the results.", "values": {"filled_shells": {"V 3d": {"electrons_per_atom": 3.4, "centre_eV": -1.63, "lower_mark_eV": -3.4, "upper_mark_eV": -0.1}, "Br 4p": {"electrons_per_atom": 5.6, "centre_eV": -1.7, "lower_mark_eV": -3.1, "upper_mark_eV": -0.6}}, "shares_within_0.3_eV_of_the_valence_band_top_percent": {"V 3d": 50, "Br 4p": 48, "the rest": 1}, "shares_within_0.3_eV_of_the_conduction_band_bottom_percent": {"V 3d": 85, "Br 4p": 14, "the rest": 1}, "shares_of_the_highest_filled_state_percent": {"V 3d": 51, "Br 4p": 48, "the rest": 1}, "shares_of_the_lowest_empty_state_percent": {"V 3d": 89, "Br 4p": 9, "the rest": 2}, "other_spins_edge_below_the_valence_band_top_eV": 0.29, "other_spins_edge_above_the_conduction_band_bottom_eV": 1.29, "top_and_bottom_have_opposite_spins": false}, "structure": {"cell": {"a": 7.023, "c": 18.125}, "sites": [["Na", "3a", 0, 0, 0], ["Na", "3a", 0, 0, 0.491], ["Li", "3a", 0, 0, 0.2061], ["V", "3a", 0, 0, 0.6954], ["Br", "9b", 0.0118, 0.3925, 0.4406], ["Br", "9b", 0.058, 0.705, 0.278]], "relaxed_in": "r²SCAN+U+rVV10 (U = 1 eV on V)", "starting_structure": "a calculated one from the Alexandria database"}, "ground_state": {"method": "r²SCAN+U+rVV10", "program": "our DFT code", "energy_above_hull_meV_per_atom": 41, "magnetic_order": "ferromagnetic"}, "notes_on_the_results": {"notes": ["The remaining notes are on the crystal's structure and ground state.", "Started from a learned potential's guess instead, DFT relaxes the crystal into another form, with space group R3 and 27.30 Å³ per atom, which is 11 meV per atom lower, and which the energy above the hull doesn't count.", "The spins lie 7.0 Å or more apart and hardly couple, so they would be paramagnetic at all but the lowest temperatures.", "The electrons with a U may settle in several states, and this is the lowest that a search found in this cell."]}, "run_times": {"this_property": ["Our DFT code, r²SCAN+U+rVV10 single point with density of states (10 atoms, 5×5×5 k-mesh, 10×10×10 k-mesh for the density of states, spin-polarised): 1.9 min on 16 vCPUs (Intel Xeon)."]}}